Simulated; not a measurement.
{"formula": "FeRuO4", "space_group": "I4_1md", "property": "electric field gradients and quadrupole couplings", "method": {"name": "r²SCAN+U (U = 2.5 eV on Fe)", "program": "dft", "known_error": "In our tests on 74 crystals, none a known magnet or with a U, 83 quadrupole couplings lay typically 10% from the measured ones, but small ones can be far off, and in four salts with nearly degenerate d orbitals Fe's Mössbauer splittings were mostly 1.6 to 3 times too large."}, "notes": ["The gradients are for atoms at rest. Vzz is the tensor's principal value of largest size. A coupling is the size of eQVzz/h, for the isotope's tabulated quadrupole moment Q (Stone, IAEA, INDC(NDS)-0833, 2021). A site's number counts its element's sites in the structure's order.", "The gradients are those of the magnetic state, whose order, uneven filling of the orbitals or slight distortion can give a site a gradient or an asymmetry that the structure's symmetry forbids. Where it makes a site's atoms differ, the largest is given. An NQR line leaves out the hyperfine field of that order, which would split it.", "The remaining notes are on the crystal's structure and ground state.", "r²SCAN+U can choose the wrong magnetic order, or give one to a crystal that really has none."], "caution": "Some of these results are doubtful; see the notes after them.", "structure": {"cell": {"a": 6.468, "c": 6.033}, "sites": [["Fe", "4a", 0, 0, 0], ["Ru", "4a", 0, 0, 0.4877], ["O", "8b", 0, 0.1981, 0.2525], ["O", "8b", 0, 0.1974, 0.7339]], "relaxed_in": "r²SCAN+U (U = 2.5 eV on Fe)", "starting_structure": "a calculated one from the Alexandria database"}, "values": {"sites": {"Fe": {"Vzz_1e21_V_per_m2": -3.06, "asymmetry": 0.69}, "Ru": {"Vzz_1e21_V_per_m2": -2.97, "asymmetry": 0.14, "isotope": "101Ru", "quadrupole_coupling_size_MHz": 33.0, "highest_NQR_line_MHz": 9.88}, "O1": {"Vzz_1e21_V_per_m2": -7.25, "asymmetry": 0.64, "Vzz_axis": "at right angles to c", "isotope": "17O", "quadrupole_coupling_size_MHz": 4.49, "highest_NQR_line_MHz": 1.26}, "O2": {"Vzz_1e21_V_per_m2": -6.84, "asymmetry": 0.97, "Vzz_axis": "at right angles to c", "isotope": "17O", "quadrupole_coupling_size_MHz": 4.23, "highest_NQR_line_MHz": 1.13}}}, "ground_state": {"method": "r²SCAN+U", "program": "dft", "energy_above_hull_meV_per_atom": 0, "magnetic_order": "antiferromagnetic"}, "notes_on_the_results": {"notes": ["By Löwdin's projections, O1's p orbital along the axis of Vzz holds 1.76 electrons, and the two across it 1.62 each on average; O2's p orbital along the axis of Vzz holds 1.74 electrons, and the two across it 1.60 each on average. These counts move charge from anions to cations, so they compare only between sites with like neighbours, and to about 0.03 electron. In our tests an imbalance of under 0.2 electron followed the gradient poorly.", "Where the asymmetry is near 1, Vzz's sign and axis say little.", "The remaining notes are on the crystal's structure and ground state.", "The electrons with a U may settle in several states, and this is the lowest that a search found in this cell.", "The crystal has moments on Ru, which has no U, and in our tests on such compounds the gap in r²SCAN+U was typically a third of HSE06's.", "The ground state leaves out spin–orbit coupling, which is strong on Ru, and can change or remove the moments, and with them the order and any gap."]}, "run_times": {"this_property": ["r²SCAN+U single point with electric field gradients (12 atoms, 7×7×7 k-mesh, spin-polarised): 90 s on 4 vCPUs (AMD EPYC).", "r²SCAN+U single point (12 atoms, 7×7×7 k-mesh, spin-polarised): 1.9 min on 4 vCPUs (AMD EPYC).", "Together these used 14 vCPU-minutes."]}}